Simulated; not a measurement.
{"formula": "NaLiCa2Cl6", "space_group": "R3", "property": "relaxed structure and formation energy", "method": {"name": "r²SCAN+rVV10", "program": "dft"}, "notes": ["A learned potential took the relaxation's first steps, and DFT finished it. No distortion of lower symmetry was looked for, except any that an order of spins or orbitals brings, so the crystal may be unstable against one.", "The hull is built from a list of measured and predicted phases of these elements, in the same method. Most of those were relaxed by a learned potential and then loosely by DFT, which in a few left the potential's cell as it was.", "A label such as Ca1 counts that element's sites, in the structure's order.", "The formation energy is relative to bcc Na, bcc Li, fcc Ca and Cl₂ molecules.", "Our list of phases has no other structure of this formula, so none was compared.", "The gap of a halide in r²SCAN+rVV10 is typically 25 to 35% too narrow, by our tests."], "values": {"formation_energy_eV_per_atom": -2.519, "energy_above_hull_meV_per_atom": 21, "cohesive_energy_eV_per_atom": 4.02, "band_gap_eV": 6.44, "gap_is_direct": true, "least_direct_gap_eV": 6.44, "density_g_per_cm3": 2.21, "volume_Å3_per_atom": 24.26, "magnetic_order": "none", "dimensions_of_bonding": 3, "is_polar": true, "nearest_neighbours_Å": {"Li–Cl": 2.54, "Na–Cl": 2.68, "Ca–Cl": 2.69}, "neighbours": {"Na": "6 Cl (3 at 2.68 and 3 at 2.85 Å) [NaCl₆ octahedron, angles 81 to 100°]", "Li": "6 Cl (3 at 2.54 and 3 at 2.68 Å) [LiCl₆ octahedron, angles 82 to 98°]", "Ca1": "6 Cl (3 at 2.72 and 3 at 2.75 Å) [CaCl₆ octahedron, angles 79 to 100°]", "Ca2": "6 Cl (3 at 2.69 and 3 at 2.76 Å) [CaCl₆ octahedron, angles 83 to 100°]", "Cl1": "1 Na at 2.68 Å, 1 Li at 2.68 Å and 2 Ca at 2.69 and 2.75 Å", "Cl2": "1 Li at 2.54 Å, 2 Ca at 2.72 and 2.76 Å and 1 Na at 2.85 Å"}, "shortest_distances_of_other_pairs_Å": {"Na–Ca": 3.62, "Li–Ca": 3.62}, "lowest_mixture_of_other_formulas": [{"formula": "CaCl2", "space_group": "Pbca", "share_of_atoms": 0.6, "formation_energy_eV_per_atom": -2.808, "structure_is_by_analogy": true}, {"formula": "LiCl", "space_group": "Fm-3m", "share_of_atoms": 0.2, "formation_energy_eV_per_atom": -2.126, "structure_is_from": "the Materials Project"}, {"formula": "NaCl", "space_group": "Fm-3m", "share_of_atoms": 0.2, "formation_energy_eV_per_atom": -2.147, "structure_is_from": "the Materials Project"}], "energy_above_that_mixture_meV_per_atom": 21}, "structure": {"cell": {"a": 6.757, "c": 18.404}, "sites": [["Na", "3a", 0, 0, 0], ["Li", "3a", 0, 0, 0.4974], ["Ca", "3a", 0, 0, 0.3008], ["Ca", "3a", 0, 0, 0.8036], ["Cl", "9b", -0.0017, 0.699, 0.402], ["Cl", "9b", 0.0258, 0.3403, 0.5651]], "relaxed_in": "r²SCAN+rVV10", "before_relaxation": {"source": "a calculated one from the Alexandria database", "space_group": "R3", "cell": {"a": 6.878, "c": 18.688}, "sites": [["Na", "3a", 0, 0, 0], ["Li", "3a", 0, 0, 0.4955], ["Ca", "3a", 0, 0, 0.2984], ["Ca", "3a", 0, 0, 0.8018], ["Cl", "9b", 0.0053, 0.7045, 0.3991], ["Cl", "9b", 0.0237, 0.3435, 0.5619]]}}, "notes_on_the_results": {"notes": ["Through its 6 Cl, Na shares a face with 1 Ca, edges with 3 Ca, and corners with 6 Li and 3 Ca. Through its 6 Cl, Li shares a face with 1 Ca, edges with 3 Ca, and corners with 6 Na and 3 Ca. Through its 6 Cl, Ca1 shares a face with 1 Li, edges with 3 Na, and corners with 3 Li and 6 Ca (Ca–Cl–Ca 128 to 133°). Through its 6 Cl, Ca2 shares a face with 1 Na, edges with 3 Li, and corners with 3 Na and 6 Ca (Ca–Cl–Ca 128 to 133°).", "The CaCl₂ in the mixture lies 10 meV per atom below a measured form, which is in space group Pnnm (COD 1011280).", "No moments survive from a start with parallel spins.", "The band gap is direct, at Γ."], "on_the_method": {"known_error": "On compounds with a large volume per atom in our tests, it missed measured formation enthalpies by 0.06 eV per atom and volumes by 1.7% on average. Its competing phases and elements may have used any of our builds. Put on one zero, their energies agreed within 0.13 meV per atom in nine of ten, but about one magnetic run in fifty ended in another state."}}, "run_times": {"relaxation_and_ground_state": ["The learned potential PET-MAD, first guess at the structure, which DFT may not use (10 atoms): 15 s on 4 vCPUs (AMD EPYC).", "r²SCAN+rVV10 single point, 2 runs (10 atoms): 18 s (196 k-points) and 22 s (50 k-points, spin-polarised) on 4 vCPUs (Intel Xeon).", "r²SCAN+rVV10 relaxation (10 atoms, 50 k-points, 6 steps): 13 s on 16 vCPUs (Intel Xeon).", "r²SCAN+rVV10 single point with band energies, 2 runs (10 atoms, 50 k-points): 13 s (bands at 3 k-points) and 29 s (bands at 40 k-points) on 4 vCPUs (Intel Xeon).", "Together these used 9.9 vCPU-minutes."]}}